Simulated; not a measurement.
{"formula": "RbLiUSe3", "space_group": "Cmcm", "property": "magnetic ordering temperature, exchange couplings and magnons", "method": {"name": "r²SCAN+rVV10 fit to collinear orders' energies, with a classical Monte Carlo", "program": "The DFT code and UppASD 6.0.2", "known_error": "Our tests had too few crystals with such spins to give its error."}, "notes": ["The couplings are from the energies of collinear orders, with the relaxed crystal held. 12 runs were made, in cells of up to 24 atoms. The k-meshes have 32 to 81 points. The order's distortion, which is averaged out of the structure, is left out of these runs too. It lowers the calculated order, so the model can understate that order's stability and its ordering temperature.", "The Curie–Weiss temperature is much rougher than an ordering temperature, and can have the wrong sign where couplings compete.", "With the same couplings, quantum spins S would have mean-field and Curie–Weiss temperatures (S + 1)/S times as large as these classical ones.", "The remaining notes are on the crystal's structure and ground state.", "A partly filled 5f shell has several states in r²SCAN, and a calculation can end in one that is up to 0.1 eV per atom above the lowest, with another gap and another ranking of the magnetic orders.", "The ground state's moments on uranium are the spins alone, without the orbital moments that spin–orbit coupling brings. The real moments on uranium, and their order, may be quite different, or they may vanish.", "r²SCAN puts the filled 5f levels of uranium too high and the empty ones too low, so the real gap may be much wider than r²SCAN's.", "With spin–orbit coupling a gap in r²SCAN+rVV10 is usually too narrow, so it needn't be nearer the real one than the gap without.", "r²SCAN+rVV10 can choose the wrong magnetic order, or give one to a crystal that really has none."], "caution": "Some of these results are doubtful; see the notes after them.", "values": {"neel_temperature_K": null}, "structure": {"cell": {"a": 4.266, "b": 14.48, "c": 10.963}, "sites": [["Rb", "4c", 0, 0.2586, 0.25], ["Li", "4c", 0, 0.5383, 0.25], ["U", "4a", 0, 0, 0], ["Se", "4c", 0, 0.9452, 0.25], ["Se", "8f", 0, 0.3753, 0.5511]], "relaxed_in": "r²SCAN+rVV10", "starting_structure": "a calculated one from the Open Quantum Materials Database"}, "ground_state": {"method": "r²SCAN+rVV10", "program": "dft", "energy_above_hull_meV_per_atom": 0, "magnetic_order": "antiferromagnetic"}, "notes_on_the_results": {"notes": ["The fit is too poor for any of the figures below to be given as a value. Such a misfit comes from couplings of more than two spins, from orbitals that are filled differently in different orders, or from longer couplings than could be fitted.", "They are fitted to E = −Σ J e·e over pairs of unit vectors, so a positive J favours parallel spins. There are 4 couplings, out to 7.5 Å, which take in those of longer bonds. Of the couplings, 3 are too small to tell from none, and taken as none. The model lacks a coupling between spins two steps apart along a row of neighbours, at 8.5 Å, which no order in a merely doubled cell can show. The fit misses the energies by 7.3 meV per spin, where those energies span 20 meV per spin. The spins are U 2.0 μB, by the orders' net moments. Spin–orbit coupling is left out, and the functional describes the f moments of U badly, so what follows may be far from the truth.", "The chief couplings in meV, each with the first atom's number of such neighbours and how their spins lie: U–U −1.72 (2 at 4.27 Å, opposed).", "All of one atom's couplings add up to: U +3.45 meV. In such a sum each counts as positive where it favours this order. In the model, parallel spins lie 3.4 meV per spin above this order, with the structure held.", "In the model this order is stable against every small turn, so no spiral, canting or other order lies lower.", "In a classical Monte Carlo (UppASD) it orders at 0.34 K, against 13 K in mean field. Its couplings of over a twentieth of the strongest join the spins only into chains. The Monte Carlo's figure then rests on what little holds the order together, and on the shape of the sample that was simulated, so it isn't given as a value. Whether and where the real crystal orders would also depend on quantum fluctuations and on the anisotropy, which is left out. The Curie–Weiss temperature is −13 K for these classical spins.", "Magnons, by UppASD's linear spin-wave theory without anisotropy: their band is 3.4 meV wide, and long waves travel at 2.2 km/s in the fastest direction. The long waves' speed in the slowest direction couldn't be settled.", "The remaining notes are on the crystal's structure and ground state.", "In its magnetic order, a distortion shifts atoms by up to 0.01 Å, which is averaged out in the structure that is given.", "The ground state's band edges weren't searched for again with spin–orbit coupling, so its gap with that may be too wide."]}, "run_times": {"this_property": ["r²SCAN+rVV10 single point, 12 runs (spin-polarised): from 10 s (12 atoms, 81 k-points) to 75 s (24 atoms, 32 k-points) on 16 vCPUs, summing to 7.3 min.", "UppASD, classical Heisenberg Monte Carlo temperature scan with the model's ground state and spin waves (4 spins and 4 couplings per cell, supercells of some thousands of spins): 20 s on 16 vCPUs (Intel Xeon).", "Together these used 2.0 vCPU-hours."]}}